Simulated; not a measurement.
{"formula": "ZrSi2", "space_group": "Pnma", "property": "plasma frequency and Fermi velocity", "method": {"name": "r²SCAN", "program": "The DFT code and BoltzTraP2 26.3.1", "known_error": "In our tests on 28 metals, its plasma frequencies missed the measured ones by 13% in the median and were mostly too high, most of all in the magnets Fe and FeSn, at 1.7 and 2.6 times the measured."}, "notes": ["BoltzTraP2 interpolated the bands from 2970 irreducible k-points. The sums over the Fermi surface are at 300 K, without spin–orbit coupling. The plasma frequency is Drude's, unscreened. All electrons are taken to have one mean free path λ, which isn't calculated. Correlations that make electrons heavier are left out."], "structure": {"cell": {"a": 6.112, "b": 3.624, "c": 9.214}, "sites": [["Zr", "4c", 0.1674, 0.25, 0.129], ["Si", "4c", 0.1279, 0.25, 0.4368], ["Si", "4c", 0.167, 0.25, 0.8243]], "relaxed_in": "r²SCAN", "starting_structure": "a calculated one from the Alexandria database"}, "values": {"plasma_frequency_eV": 2.42, "rms_fermi_velocity_1e5_m_per_s": 5.51, "resistivity_times_mean_free_path_1e-16_ohm_m2": 48.9, "lowest_plasma_frequency_eV": 2.16, "highest_plasma_frequency_eV": 2.59, "resistivity_times_mean_free_path_along_best_axis_1e-16_ohm_m2": 45.4, "resistivity_times_mean_free_path_along_worst_axis_1e-16_ohm_m2": 55.3}, "ground_state": {"method": "r²SCAN", "program": "dft", "energy_above_hull_meV_per_atom": 64, "magnetic_order": "none"}, "notes_on_the_results": {"notes": ["The plasma frequency is 2.59 eV along a, 2.51 along b and 2.16 along c, with a root mean square of 2.42.", "The resistivity times λ is 45.4 × 10⁻¹⁶ Ω m² along b, 47.1 along a and 55.3 along c, with a harmonic mean of 48.9.", "The remaining notes are on the crystal's structure and ground state.", "The crystal lies 64 meV per atom above another structure of this formula, a measured one (COD 1532424) in space group Cmcm."]}, "run_times": {"this_property": ["r²SCAN single point with band energies, 10 runs (12 atoms, 240 k-points): from 6 s (bands at 189 k-points) to 27 s (bands at 1,485 k-points) on 16 vCPUs (AMD EPYC), summing to 2.3 min.", "BoltzTraP2, band interpolation and Boltzmann transport, 5 runs (12 atoms): from 5 s (5 bands, 78 irreducible k-points) to 83 s (8 bands, 2,970 irreducible k-points) on 4 vCPUs (AMD EPYC), summing to 1.9 min.", "Together these used 45 vCPU-minutes."]}}